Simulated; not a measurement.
{"formula": "Sr2NpZrS6", "space_group": "P2_1/c", "property": "band gap", "method": {"name": "HSE06, without phonons or spin–orbit coupling", "program": "dft", "known_error": "We have no test on such magnets, and in our tests on four magnetic dioxides of actinides HSE06 missed the measured gap by 0.3 eV on average."}, "notes": ["Whether the gap is direct is judged in the zone of the magnetic cell, which is twice as large as the crystal's primitive cell and folds its bands.", "Spin–orbit coupling, which is left out, splits a partly filled f shell, and may change this gap markedly.", "The remaining notes are on the crystal's structure and ground state.", "A partly filled 5f shell has several states in r²SCAN, and a calculation can end in one that is up to 0.1 eV per atom above the lowest, with another gap and another ranking of the magnetic orders.", "The ground state's moments on neptunium are the spins alone, without the orbital moments that spin–orbit coupling brings. The real moments on neptunium, and their order, may be quite different, or they may vanish.", "r²SCAN puts the filled 5f levels of neptunium too high and the empty ones too low, so the real gap may be much wider than r²SCAN's.", "r²SCAN+rVV10 can choose the wrong magnetic order, or give one to a crystal that really has none."], "caution": "The crystal's structure or ground state is in some doubt; see the notes after the results.", "values": {"band_gap_eV": 2.48, "gap_type": "indirect", "least_direct_gap_eV": 2.52, "band_gap_with_spin_orbit_eV": null}, "structure": {"cell": {"a": 6.824, "b": 7.29, "c": 12.013, "beta": 124.12}, "sites": [["Sr", "4e", 0.278, 0.0811, 0.7512], ["Np", "2a", 0, 0, 0], ["Zr", "2d", 0.5, 0, 0.5], ["S", "4e", 0.1477, 0.029, 0.2562], ["S", "4e", 0.2498, 0.6894, 0.0551], ["S", "4e", 0.3726, 0.2005, 0.0565]], "relaxed_in": "r²SCAN+rVV10", "starting_structure": "a calculated one from the Alexandria database"}, "ground_state": {"method": "r²SCAN+rVV10", "program": "dft", "energy_above_hull_meV_per_atom": 24, "band_gap_eV": 1.32, "band_gap_with_spin_orbit_eV": 1.2, "magnetic_order": "antiferromagnetic"}, "notes_on_the_results": {"notes": ["HSE06 with spin–orbit coupling isn't set up here for magnets. The change that the coupling makes in r²SCAN+rVV10 would leave a gap of 2.36 eV, but what it does to this partly filled shell there needn't hold in HSE06.", "The remaining notes are on the crystal's structure and ground state.", "The ground state's band edges weren't searched for again with spin–orbit coupling, so its gap with that may be too wide."]}, "run_times": {"this_property": ["HSE06 single point with band energies, 2 runs (40 atoms, 9 k-points, bands at 8 k-points, spin-polarised): 29 to 30 min each on 32 vCPUs (Intel Xeon).", "PBEsol+U single point, 2 runs (40 atoms, 4 k-points, spin-polarised): 54 s to 5.3 min each on 4 vCPUs (Intel Xeon).", "PBEsol+U search for the lowest filling of the orbitals (40 atoms, 4 k-points, spin-polarised, light settings): 3.7 min on 16 vCPUs (Intel Xeon).", "Together these used 33 vCPU-hours."]}}